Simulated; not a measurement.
{"formula": "LaBiO3", "space_group": "R-3", "property": "infrared spectrum", "method": {"name": "r²SCAN, from the harmonic vibrations at Γ and the Born charges", "program": "dft", "known_error": "In our tests of r²SCAN on 200 measured infrared and Raman lines of 41 crystals, half of the frequencies were within 1.6% and nine in ten within 7%, soft ones worst, but no intensity was compared with a measurement."}, "notes": ["By symmetry, the optical modes are 5Ag + 5Eg, seen in Raman spectra alone; and 4Au + 4Eu, seen in infrared spectra alone.", "Only a few kinds of bond are examined in naming a mode's motion, so it may also stretch others.", "The lines are at their harmonic, transverse frequencies. Stability away from Γ wasn't calculated. Intensities are areas, averaged over directions and for a mole of the formula as it's written. A relative one has the largest as 100, and is null where symmetry forbids the line. Brackets give the direction of the field that is absorbed. Only the main shares of the kinetic energy are given.", "The values leave out spin–orbit coupling.", "The remaining notes are on the crystal's structure and ground state.", "With spin–orbit coupling a gap in r²SCAN is usually too narrow, so it needn't be nearer the real one than the gap without."], "caution": "The crystal's structure or ground state is in some doubt; see the notes after the results.", "structure": {"cell": {"a": 6.328, "c": 14.963}, "sites": [["La", "6c", 0, 0, 0.1304], ["Bi", "6c", 0, 0, 0.3525], ["O", "18f", 0.0354, 0.2782, 0.7429]], "relaxed_in": "r²SCAN", "starting_structure": "a calculated one from the Alexandria database"}, "values": {"infrared_active_lines": 8, "strongest_line_cm-1": 200, "its_intensity_km_per_mol": 1941, "total_intensity_km_per_mol": 5225, "highest_polar_longitudinal_frequency_cm-1": 604, "lines": [{"frequency_cm-1": 92, "symmetry": "Eg", "relative_intensity": null, "raman_active": true, "kinetic_energy": "Bi 78%, La 16%"}, {"frequency_cm-1": 105, "symmetry": "Eu (⊥ c)", "relative_intensity": 13, "raman_active": false, "kinetic_energy": "La 44%, Bi 43%"}, {"frequency_cm-1": 107, "symmetry": "Ag", "relative_intensity": null, "raman_active": true, "kinetic_energy": "Bi 75%, La 23%"}, {"frequency_cm-1": 150, "symmetry": "Ag", "relative_intensity": null, "raman_active": true, "kinetic_energy": "La 76%, Bi 22%"}, {"frequency_cm-1": 162, "symmetry": "Eg", "relative_intensity": null, "raman_active": true, "kinetic_energy": "La 75%, Bi 16%"}, {"frequency_cm-1": 173, "symmetry": "Au (∥ c)", "relative_intensity": 7, "raman_active": false, "kinetic_energy": "La 64%, Bi 30%"}, {"frequency_cm-1": 197, "symmetry": "Ag", "relative_intensity": null, "raman_active": true, "kinetic_energy": "O 99%"}, {"frequency_cm-1": 200, "symmetry": "Eu (⊥ c)", "relative_intensity": 100, "raman_active": false, "kinetic_energy": "O 78%, La 19%"}, {"frequency_cm-1": 209, "symmetry": "Au (∥ c)", "relative_intensity": 39, "raman_active": false, "kinetic_energy": "O 96%"}, {"frequency_cm-1": 234, "symmetry": "Eg", "relative_intensity": null, "raman_active": true, "kinetic_energy": "O 92%"}, {"frequency_cm-1": 292, "symmetry": "Eu (⊥ c)", "relative_intensity": 15, "raman_active": false, "kinetic_energy": "O 99%"}, {"frequency_cm-1": 297, "symmetry": "Eg", "relative_intensity": null, "raman_active": true, "kinetic_energy": "O 95%"}, {"frequency_cm-1": 317, "symmetry": "Au (∥ c)", "relative_intensity": 20, "raman_active": false, "kinetic_energy": "O 87%"}, {"frequency_cm-1": 377, "symmetry": "Ag", "relative_intensity": null, "raman_active": true, "kinetic_energy": "O 99%"}, {"frequency_cm-1": 401, "symmetry": "Eu (⊥ c)", "relative_intensity": 67, "raman_active": false, "kinetic_energy": "O 98%", "motion": "stretches Bi–O"}, {"frequency_cm-1": 420, "symmetry": "Eg", "relative_intensity": null, "raman_active": true, "kinetic_energy": "O 99%", "motion": "stretches Bi–O"}, {"frequency_cm-1": 544, "symmetry": "Ag", "relative_intensity": null, "raman_active": true, "kinetic_energy": "O 98%", "motion": "stretches Bi–O"}, {"frequency_cm-1": 566, "symmetry": "Au (∥ c)", "relative_intensity": 9, "raman_active": false, "kinetic_energy": "O 99%", "motion": "stretches Bi–O"}]}, "ground_state": {"method": "r²SCAN", "program": "dft", "energy_above_hull_meV_per_atom": 84, "magnetic_order": "none"}, "notes_on_the_results": {"notes": ["The Born charges, as means over directions and each element's atoms, are 4.28 for La, 4.01 for Bi and −2.76 for O. A line's dipole needn't follow from the mean Born charges, since their principal values run from −3.81 to −1.75 for O.", "The remaining notes are on the crystal's structure and ground state.", "Another structure of this formula, one built by analogy with a form of LaAsO₃, in space group P2_1/m, lies 5 meV per atom below the crystal.", "Without spin–orbit coupling, a wide gap in r²SCAN of an oxide of Bi is typically within about 10% of the measured edge of absorption."]}, "run_times": {"this_property": ["r²SCAN DFPT Γ-point phonons, permittivity and Born charges with their ground state (10 atoms, 4×4×4 k-mesh, further k-points of its own for the field's response): 22 s on 16 vCPUs (AMD EPYC)."]}}